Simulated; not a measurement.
{"material": "NiAl(110) on WSi₂(110) (molybdenum disilicide structure)", "family": "metal films on silicides and a germanide", "design": {"metal": "NiAl(110)", "substrate": "WSi2(110)"}, "interface": "NiAl(110) on WSi₂(110) (molybdenum disilicide structure)", "metal_structure": "caesium chloride", "model": "A clean film on a clean face, at 0 K. It is strained to a common cell with at least six of its atoms to a layer, and never to a smaller one or a multiple of that, even where the two lattices match, so it usually meets the face at many different sites. The work of adhesion is the work to part them, or twice the metal's surface energy if that is less. The contact angle follows from it by the Young–Dupré equation.", "method": "r²SCAN+rVV10 with PAW at 450 eV, in the DFT code. The learned potential PET-MAD searched for the face's reconstruction and the film's placing, and DFT relaxed the lowest that it found, with the ceramic's lower half held and the film's outer layers rigid. There is no dipole correction. Each material's crystal and surface energy, and an insulator's band edges, were calculated once beforehand, and aren't among this design's timed runs.", "check_against_measurements": {"summary": "No measurement of wetting was found for these crystals, so the values are unchecked. On insulating oxides and halides, the same method's changes were 0.73 J/m² off, against 0.84 for predicting none.", "properties": {}}, "warnings": ["The film is perfectly ordered, and none of its elements is let gather at a face. Its contact angle is only formal."], "work_of_adhesion_J_per_m2": 3.49, "work_to_part_J_per_m2": 3.49, "work_to_part_before_sides_relax_J_per_m2": 4.19, "work_to_part_by_PET_MAD_J_per_m2": 2.85, "given_back_as_sides_relax_J_per_m2": {"film": 0.61, "ceramic": 0.1}, "contact_angle_degrees": 42, "metal_surface_energy_J_per_m2": 2.0, "ceramic_surface_energy_mean_of_both_faces_J_per_m2": 2.69, "first_layer_above_highest_ceramic_atom_angstrom": 2.14, "first_layer_to_nearest_ceramic_atom": {"Al–W": {"least_angstrom": 2.55, "mean_angstrom": 2.76, "film_atoms": 8, "film_atoms_near_the_least": 5, "near_means_within_angstrom": 0.35}, "Al–Si": {"least_angstrom": 2.67, "mean_angstrom": 2.94, "film_atoms": 8, "film_atoms_near_the_least": 5, "near_means_within_angstrom": 0.35}, "Ni–W": {"least_angstrom": 2.93, "mean_angstrom": 2.96, "film_atoms": 8, "film_atoms_near_the_least": 8, "near_means_within_angstrom": 0.35}, "Ni–Si": {"least_angstrom": 2.25, "mean_angstrom": 2.28, "film_atoms": 8, "film_atoms_near_the_least": 8, "near_means_within_angstrom": 0.35}}, "in_the_top_angstrom_of_a_cell_of_the_bare_face": "2 Si and 1 W", "area_angstrom2": 88.3, "film_principal_strains": [-0.0132, -0.0307], "angle_as_laid_between_film_shortest_in_plane_bond_and_face_shortest_repeat_degrees": 5.8, "k_mesh": [4, 2, 1], "crystals": ["WSi₂ is indexed in I4/mmm, with a = 3.205 Å, c = 7.796 Å, as DFT relaxed it. It started from the Crystallography Open Database's entry 1532195, which PET-MAD relaxed first.", "NiAl is indexed in Pm-3m, with a = 2.857 Å, as DFT relaxed it. It started from the Crystallography Open Database's entry 9008802, which PET-MAD relaxed first."], "structure_relaxed_by_PET_MAD": {"cell_angstrom": [[-6.788, 3.919, 0.0], [-8.969, -7.838, 0.0], [0.0, 0.0, 26.236]], "elements": ["W", "W", "W", "W", "W", "Si", "Si", "Si", "Si", "Si", "Si", "Si", "Si", "Si", "Si", "W", "W", "W", "W", "W", "Si", "Si", "Si", "Si", "Si", "Si", "Si", "Si", "Si", "Si", "W", "W", "W", "W", "W", "Si", "Si", "Si", "Si", "Si", "Si", "Si", "Si", "Si", "Si", "W", "W", "W", "W", "W", "Si", "Si", "Si", "Si", "Si", "Si", "Si", "Si", "Si", "Si", "Al", "Al", "Al", "Al", "Al", "Al", "Al", "Al", "Ni", "Ni", "Ni", "Ni", "Ni", "Ni", "Ni", "Ni", "Al", "Al", "Al", "Al", "Al", "Al", "Al", "Al", "Ni", "Ni", "Ni", "Ni", "Ni", "Ni", "Ni", "Ni", "Al", "Al", "Al", "Al", "Al", "Al", "Al", "Al", "Ni", "Ni", "Ni", "Ni", "Ni", "Ni", "Ni", "Ni", "Al", "Al", "Al", "Al", "Al", "Al", "Al", "Al", "Ni", "Ni", "Ni", "Ni", "Ni", "Ni", "Ni", "Ni"], "positions_angstrom": [[-7.878, -1.961, 5.678], [-5.648, 1.958, 5.678], [-3.369, -1.961, 5.678], [-10.108, -5.879, 5.678], [-12.387, -1.961, 5.678], [-5.597, -0.634, 5.501], [-12.336, -4.553, 5.501], [-1.088, -0.634, 5.501], [-7.827, -4.553, 5.501], [-10.106, -0.634, 5.501], [-10.16, -3.287, 5.5], [-7.93, 0.632, 5.5], [-5.652, -3.287, 5.5], [-3.421, 0.632, 5.5], [-14.669, -3.287, 5.5], [-11.248, -3.919, 7.82], [-9.018, -0.0, 7.82], [-6.739, -3.919, 7.82], [-4.509, -0.0, 7.82], [0.0, 0.0, 7.82], [-8.992, -2.607, 7.82], [-6.762, 1.312, 7.82], [-4.483, -2.607, 7.82], [-11.222, -6.526, 7.82], [-13.5, -2.607, 7.82], [-6.765, -1.312, 7.82], [-4.535, 2.607, 7.82], [-2.256, -1.312, 7.82], [-8.995, -5.231, 7.82], [-11.274, -1.312, 7.82], [-7.882, -1.953, 10.069], [-5.646, 1.954, 10.069], [-3.37, -1.959, 10.086], [-10.108, -5.873, 10.061], [-12.389, -1.963, 10.061], [-5.627, -0.651, 10.078], [-12.36, -4.571, 10.072], [-1.117, -0.657, 10.071], [-7.858, -4.571, 10.062], [-10.136, -0.646, 10.058], [-10.134, -3.27, 10.074], [-7.898, 0.648, 10.081], [-5.621, -3.266, 10.074], [-3.39, 0.643, 10.06], [-14.636, -3.27, 10.064], [-11.249, -3.92, 12.3], [-9.034, -0.022, 12.293], [-6.752, -3.95, 12.259], [-4.493, 0.017, 12.294], [-6.776, 3.945, 12.258], [-9.009, -2.582, 12.294], [-6.789, 1.298, 12.36], [-4.527, -2.607, 12.368], [-11.219, -6.577, 12.291], [-13.498, -2.609, 12.344], [-6.735, -1.302, 12.359], [-4.514, 2.575, 12.292], [-2.208, -1.318, 12.37], [-8.996, -5.238, 12.344], [-11.276, -1.268, 12.293], [-8.425, 0.988, 14.65], [-11.889, 2.91, 14.649], [-13.257, 0.443, 14.769], [-9.893, -1.525, 14.613], [-14.641, -1.966, 14.669], [-18.036, -0.01, 14.858], [-16.027, -4.384, 14.765], [-19.389, -2.411, 14.611], [-9.498, 3.226, 14.576], [-5.974, 1.284, 14.55], [-14.34, 2.611, 14.545], [-10.818, 0.671, 14.574], [-15.676, 0.161, 14.248], [-12.291, -1.798, 14.288], [-16.989, -2.133, 14.287], [-13.607, -4.093, 14.25], [-10.156, 1.947, 16.644], [-13.55, 3.907, 16.63], [-14.964, 1.43, 16.64], [-11.557, -0.525, 16.64], [-16.326, -0.992, 16.625], [-12.954, -2.95, 16.626], [-17.724, -3.417, 16.641], [-14.317, -5.372, 16.639], [-7.757, 2.196, 16.644], [-11.147, 4.178, 16.664], [-12.554, 1.702, 16.645], [-9.164, -0.284, 16.665], [-13.949, -0.775, 16.747], [-10.554, -2.7, 16.743], [-15.329, -3.168, 16.743], [-18.725, -1.243, 16.743], [-8.458, 0.967, 18.716], [-11.852, 2.926, 18.716], [-13.246, 0.477, 18.716], [-9.852, -1.483, 18.716], [-14.64, -1.972, 18.716], [-18.034, -0.013, 18.716], [-16.034, -4.422, 18.716], [-19.427, -2.462, 18.716], [-9.458, 3.171, 18.716], [-6.064, 1.212, 18.716], [-14.246, 2.681, 18.716], [-10.852, 0.722, 18.716], [-15.64, 0.232, 18.716], [-12.246, -1.728, 18.716], [-17.034, -2.217, 18.716], [-13.64, -4.177, 18.716], [-10.155, 1.946, 20.736], [-13.549, 3.906, 20.736], [-14.943, 1.456, 20.736], [-11.549, -0.503, 20.736], [-16.337, -0.993, 20.736], [-12.943, -2.952, 20.736], [-17.73, -3.442, 20.736], [-14.337, -5.401, 20.736], [-7.761, 2.191, 20.736], [-11.155, 4.151, 20.736], [-12.549, 1.701, 20.736], [-9.155, -0.258, 20.736], [-13.943, -0.748, 20.736], [-10.549, -2.707, 20.736], [-15.337, -3.197, 20.736], [-18.73, -1.238, 20.736]]}, "structure_relaxed_by_DFT": {"cell_angstrom": [[-6.788, 3.919, 0.0], [-8.969, -7.838, 0.0], [0.0, 0.0, 26.236]], "elements": ["W", "W", "W", "W", "W", "Si", "Si", "Si", "Si", "Si", "Si", "Si", "Si", "Si", "Si", "W", "W", "W", "W", "W", "Si", "Si", "Si", "Si", "Si", "Si", "Si", "Si", "Si", "Si", "W", "W", "W", "W", "W", "Si", "Si", "Si", "Si", "Si", "Si", "Si", "Si", "Si", "Si", "W", "W", "W", "W", "W", "Si", "Si", "Si", "Si", "Si", "Si", "Si", "Si", "Si", "Si", "Al", "Al", "Al", "Al", "Al", "Al", "Al", "Al", "Ni", "Ni", "Ni", "Ni", "Ni", "Ni", "Ni", "Ni", "Al", "Al", "Al", "Al", "Al", "Al", "Al", "Al", "Ni", "Ni", "Ni", "Ni", "Ni", "Ni", "Ni", "Ni", "Al", "Al", "Al", "Al", "Al", "Al", "Al", "Al", "Ni", "Ni", "Ni", "Ni", "Ni", "Ni", "Ni", "Ni", "Al", "Al", "Al", "Al", "Al", "Al", "Al", "Al", "Ni", "Ni", "Ni", "Ni", "Ni", "Ni", "Ni", "Ni"], "positions_angstrom": [[-7.878, -1.961, 5.678], [-5.648, 1.958, 5.678], [-3.369, -1.961, 5.678], [-10.108, -5.879, 5.678], [-12.387, -1.961, 5.678], [-5.597, -0.634, 5.501], [-12.336, -4.553, 5.501], [-1.088, -0.634, 5.501], [-7.827, -4.553, 5.501], [-10.106, -0.634, 5.501], [-10.16, -3.287, 5.5], [-7.93, 0.632, 5.5], [-5.652, -3.287, 5.5], [-3.421, 0.632, 5.5], [-14.669, -3.287, 5.5], [-11.248, -3.919, 7.82], [-9.018, 0.0, 7.82], [-6.739, -3.919, 7.82], [-4.509, 0.0, 7.82], [0.0, 0.0, 7.82], [-8.992, -2.607, 7.82], [-6.762, 1.312, 7.82], [-4.483, -2.607, 7.82], [-11.222, -6.526, 7.82], [-13.5, -2.607, 7.82], [-6.765, -1.312, 7.82], [-4.535, 2.607, 7.82], [-2.256, -1.312, 7.82], [-8.995, -5.231, 7.82], [-11.274, -1.312, 7.82], [-7.881, -1.954, 10.086], [-5.644, 1.954, 10.086], [-3.369, -1.959, 10.099], [-10.108, -5.868, 10.067], [-12.387, -1.968, 10.067], [-5.627, -0.648, 10.095], [-12.365, -4.575, 10.105], [-1.118, -0.658, 10.091], [-7.869, -4.572, 10.078], [-10.145, -0.642, 10.07], [-10.13, -3.262, 10.106], [-7.899, 0.65, 10.096], [-5.62, -3.26, 10.092], [-3.381, 0.642, 10.07], [-14.625, -3.265, 10.076], [-11.247, -3.918, 12.34], [-9.033, -0.024, 12.288], [-6.752, -3.959, 12.255], [-4.492, 0.022, 12.29], [-6.772, 3.96, 12.252], [-8.988, -2.564, 12.344], [-6.792, 1.303, 12.396], [-4.527, -2.607, 12.41], [-11.212, -6.583, 12.319], [-13.499, -2.608, 12.358], [-6.734, -1.299, 12.388], [-4.534, 2.564, 12.341], [-2.208, -1.312, 12.413], [-8.996, -5.232, 12.359], [-11.282, -1.255, 12.32], [-8.389, 0.975, 14.64], [-11.932, 2.918, 14.638], [-13.248, 0.428, 14.768], [-9.929, -1.539, 14.621], [-14.644, -1.969, 14.68], [-18.038, -0.009, 14.888], [-16.04, -4.372, 14.759], [-19.36, -2.4, 14.619], [-9.529, 3.22, 14.578], [-5.922, 1.341, 14.522], [-14.401, 2.544, 14.504], [-10.795, 0.674, 14.571], [-15.689, 0.148, 14.241], [-12.306, -1.818, 14.282], [-16.981, -2.116, 14.286], [-13.598, -4.082, 14.245], [-10.158, 1.947, 16.636], [-13.553, 3.906, 16.603], [-14.965, 1.426, 16.63], [-11.555, -0.524, 16.635], [-16.324, -0.994, 16.622], [-12.961, -2.946, 16.623], [-17.729, -3.418, 16.634], [-14.32, -5.367, 16.631], [-7.762, 2.191, 16.645], [-11.156, 4.175, 16.672], [-12.552, 1.704, 16.65], [-9.161, -0.281, 16.673], [-13.944, -0.766, 16.773], [-10.556, -2.702, 16.783], [-15.34, -3.176, 16.77], [-18.728, -1.24, 16.781], [-8.46, 0.968, 18.718], [-11.854, 2.927, 18.718], [-13.248, 0.478, 18.718], [-9.854, -1.482, 18.718], [-14.642, -1.971, 18.718], [-18.036, -0.012, 18.718], [-16.036, -4.421, 18.718], [-19.43, -2.461, 18.718], [-9.46, 3.172, 18.718], [-6.067, 1.213, 18.718], [-14.248, 2.682, 18.718], [-10.854, 0.723, 18.718], [-15.642, 0.233, 18.718], [-12.248, -1.726, 18.718], [-17.036, -2.216, 18.718], [-13.642, -4.176, 18.718], [-10.157, 1.947, 20.739], [-13.551, 3.907, 20.739], [-14.945, 1.458, 20.739], [-11.551, -0.502, 20.739], [-16.339, -0.992, 20.739], [-12.945, -2.951, 20.739], [-17.733, -3.441, 20.739], [-14.339, -5.4, 20.739], [-7.764, 2.192, 20.739], [-11.157, 4.152, 20.739], [-12.551, 1.702, 20.739], [-9.157, -0.257, 20.739], [-13.945, -0.747, 20.739], [-10.551, -2.706, 20.739], [-15.339, -3.196, 20.739], [-18.733, -1.237, 20.739]]}, "run_times": ["search of a film's placings with PET-MAD (124 atoms): 127 s on 16 vCPUs (AMD EPYC).", "r²SCAN+rVV10 relaxation of a slab, 5 runs (60 to 124 atoms): 49 to 732 s each on 16 vCPUs (AMD EPYC, Intel Xeon)."]}